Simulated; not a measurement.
{"property": "capture of carriers at a defect's level", "host": "silicon", "formula": "Si", "space_group": "Fd-3m", "defect": "Zn on a site of Si", "symbol": "Zn_Si", "level": "(0/-1)", "series": ["Capture at the levels of Zn_Si in silicon", "Capture at the (0/-1) level of Zn_Si in silicon, alone and with a neighbouring defect", "Capture at the (0/-1) level of defects on a site of Si in silicon", "Capture at the (0/-1) level of Zn on a group-IV site, in several hosts"], "method": "Every value is calculated by DFT, and not measured, in our plane-wave PAW DFT code. Each is under its method's name: the screened hybrid HSE06; DD-r²SCAN, which is r²SCAN with a share of 1/ε∞ = 0.089 of unscreened exact exchange; the middle-range hybrid HISS; or plain r²SCAN, whose gap is too narrow. The cell has 216 sites, on r²SCAN's lattice, with a shifted 2×2×2 k-mesh and smooth cutoffs centred on 300 eV (HSE06 and HISS) and 360 eV (DD-r²SCAN and r²SCAN). Each charge's start came from a search of many sites, shapes and spins in r²SCAN and HSE06, on an earlier build. HSE06 relaxed those starts. To find two states that a downhill path joins, one charge's structure is then given the other charge and relaxed. Each method relaxed both states at those spins, and followed each along the line through the minima, with closed shells kept unpolarised. Lower electronic states were searched for at both minima's structures, and not at the other points. The points take a looser SCF tolerance than the default, which moved a test's energy by under 0.2 meV. Where the carrier leaves its orbital on the defect, the difference of the two curves is extended as a straight line. Levels have Kumagai and Oba's correction (Phys. Rev. B 89, 195205), and count from that method's own band edges. Cross-sections follow Alkauskas, Yan and Van de Walle (Phys. Rev. B 90, 075202), on each method's anharmonic curves. All take HSE06's electron–phonon coupling with the bands within 26 meV of the edge, uncorrected for the cell's charge, and a point charge's Sommerfeld factor at HSE06's harmonic mean mass. That analysis is by our own code. There is no spin–orbit coupling, dispersion term, vibrational entropy or narrowing of the gap by vibrations.", "lab_check": {"result": "This kind missed most of the marks that were set before it was compared with measurements. Only its levels passed. The figures are HSE06's, mostly for Si, Ge and GaN, and no gate oxide or silicon nitride was checked.", "levels": "Passed in HSE06 and DD-r²SCAN, and missed in the other two. 55 of 57 were found, and missed by 0.13 eV on average (10% of the gap), and by up to 0.67. DD-r²SCAN's missed by 0.13, HISS's by 0.18 and r²SCAN's by 0.28. Differences within a host missed by 0.14 eV, which is 90% of their mean size, though those over 0.2 eV had the right sign in 93% of pairs. The only three in oxides (Ga₂O₃ and ZnO) were all about 0.4 eV too shallow (34 to 71% of their depth). HSE06's gaps of GaN and AlN are 8% too narrow, and the other hybrids' 5 to 16% too wide. Oxides' gaps may be further off.", "relaxation_energies": "Missed. 20 were too large by 0.17 eV on average (53% of the measured mean), as an offset and not a factor, and the other hybrids' were larger still. In GaN about 0.07 eV of that comes from how the measured ones are defined. Changes within a host were good to 28%, and those over 0.1 eV had the right sign in 96% of pairs. Ten phonon energies were 37% too low, largely as they leave out the ions beyond the cell.", "light": "Missed. All 16 energies were too low, by 0.45 eV on average (17%; DD-r²SCAN's missed by 12% and HISS's by 11%) and by up to 1.3 in ZnO, though changes over 0.2 eV within a host all had the right sign. Ten widths in GaN were within 11% on average, but their order was unreliable.", "cross_sections": "Missed badly. 30 of 44 got a value. The 16 that release under three times their relaxation energy were off by a median factor of 10, and by up to 10⁵. The other 14 were off by a median factor of about 6,000, and by up to 10¹⁰ or more, nearly all too low, as were all 7 at attractive centres.", "barriers": "Missed. The cross-sections' own had a value for only 11, which missed by 0.02 eV on average, or as much as their size. Of the 16 classical barriers on the curves, 8 were under 0.1 eV, and the rest were 0.12 to 2.3 eV. So a high barrier or a small cross-section here doesn't show that the real capture is slow."}, "known_error": "A random sample, of 69 levels of 25 defects, was repeated in HSE06 in a cell about twice as large, at one k-point. In gaps over 2 eV the levels moved by 0.3% of the gap on average, the relaxation energies by 1.5% of their mean and the barriers by 5% of theirs. In narrower gaps those were 1.3%, 7% and 27%, the last mostly in a few cases. Cross-sections typically moved under twofold, but at worst by over 10⁵ (in Ge). By the later, fuller set of those repeats, about one in nine distances between the minima, and one in seven Huang–Rhys factors, moved by 10% or more. Searching 26 crossings in all coordinates changed their barriers by about 20% of their mean, and lowered 5 by over 0.1 eV. In a small cell, VASP's HSE06 repeated 172 sums of the two relaxation energies to 0.3% of their mean in the wider gaps, and to 0.5% in the narrower. In one more it ended in another electronic state, and was 55% higher. A barrier that rests on an extended curve is rough. Searching 61 defects again, with three times the random moves, found a lower state at 7 of their 183 stable charges (4%).", "definitions": "Q is the mass-weighted distance along the straight line from the higher charge's minimum (x = 0) to the lower's (x = 1). A charge's relaxation energy is its energy at the other's structure above its own minimum. Its phonon energy is from the cell's curvature along Q about that minimum, and its Huang–Rhys factor counts the phonons in its relaxation. A barrier on the curves is the least classical energy at which the two states meet, with the carrier at its band's edge. Tunnelling or a crossing off the line can make a real activation energy far lower, and a repulsive centre's field adds to it. Marcus's is (released − λ)²/4λ, for the mean relaxation energy λ, where the two are within twofold. A capture is inverted if it releases more than the final charge's relaxation energy. Light's energies are vertical ones, between the level and that band's edge. They're given where they lie in the gap and both charges keep the carrier on the defect, and don't show that it glows. A width is at half height, for a Gaussian. It takes one vibration along the line for all those in the cell, and so is narrower than they would give wherever soft and stiff ones both take part. A cross-section is for direct capture by many phonons alone, into one final structure, and is the coefficient over √(3kT/m), with the density-of-states mass. It leaves out capture through excited or hydrogen-like states, other vibrations, Auger capture and light, so a real one can be far larger. The carrier is taken to be in its band, though many oxides trap holes by themselves. A host's atom between the sites, with an empty site beside it, has sometimes just swung aside by about 1 Å, with its bonds whole. A small v is a vacancy.", "notes_with_values_in_HSE06_unless_they_name_another_method": ["Some of these results are doubtful; see the notes after them."], "band_gap_eV": {"HSE06": 1.14, "DD-r²SCAN": 1.15, "HISS": 1.42, "r²SCAN": 0.77}, "level_above_valence_band_eV": {"HSE06": 0.3, "DD-r²SCAN": 0.29, "HISS": 0.43, "r²SCAN": 0.2}, "distance_between_the_minima_u½Å": {"HSE06": 1.55, "DD-r²SCAN": 1.43, "HISS": 1.65, "r²SCAN": 0.91}, "longest_move_of_an_atom_Å": {"HSE06": 0.11, "DD-r²SCAN": 0.1, "HISS": 0.12, "r²SCAN": 0.05}, "states": [{"charge": 0, "net_spin_μB": 2, "structure_in_HSE06": "One Zn lies on a 4-fold site of Si, with 4 Si at 2.34 to 2.46 Å.", "relaxation_is_a_rough_one_from_an_extended_curve_in": "HSE06 and DD-r²SCAN", "relaxation_energy_eV": {"HSE06": 0.1, "DD-r²SCAN": 0.08, "HISS": 0.15, "r²SCAN": 0.04}, "phonon_energy_meV": {"HSE06": 19, "DD-r²SCAN": 18, "HISS": 20, "r²SCAN": 20}, "Huang_Rhys_factor": {"HSE06": 5.4, "DD-r²SCAN": 4.2, "HISS": 7.4, "r²SCAN": 1.9}}, {"charge": -1, "net_spin_μB": 1, "structure_in_HSE06": "One Zn lies on a 4-fold site of Si, with 4 Si at 2.35 to 2.51 Å.", "relaxation_energy_eV": {"HSE06": 0.14, "DD-r²SCAN": 0.12, "HISS": 0.2, "r²SCAN": 0.04}, "phonon_energy_meV": {"HSE06": 24, "DD-r²SCAN": 24, "HISS": 26, "r²SCAN": 22}, "Huang_Rhys_factor": {"HSE06": 5.9, "DD-r²SCAN": 5.0, "HISS": 7.7, "r²SCAN": 1.9}}], "electron_capture": {"reaction": "Zn_Si(0) + e⁻ → Zn_Si(-1)", "centre": "neutral", "energy_released_eV": {"HSE06": 0.83, "DD-r²SCAN": 0.85, "HISS": 0.99, "r²SCAN": 0.57}, "barrier_rests_on_an_extended_curve_in": "HSE06, DD-r²SCAN, HISS and r²SCAN", "barrier_on_the_curves_eV": {"HSE06": 0.77, "DD-r²SCAN": 1.1, "HISS": 0.62, "r²SCAN": 1.49}, "Marcus's_barrier_eV": {"HSE06": 1.04, "DD-r²SCAN": 1.46, "HISS": 0.94, "r²SCAN": 1.77}, "emitted_light_eV": {"HSE06": 0.69, "DD-r²SCAN": 0.74, "HISS": 0.79, "r²SCAN": 0.53}, "its_width_at_0_K_eV": {"HISS": 0.17}, "absorbed_light_that_frees_the_carrier_eV": {"HISS": 1.14, "r²SCAN": 0.61}, "no_cross_section": "No usable electron–phonon coupling was obtained."}, "hole_capture": {"reaction": "Zn_Si(-1) + h⁺ → Zn_Si(0)", "centre": "attractive", "energy_released_eV": {"HSE06": 0.3, "DD-r²SCAN": 0.29, "HISS": 0.43, "r²SCAN": 0.2}, "barrier_rests_on_an_extended_curve_in": "HSE06, DD-r²SCAN, HISS and r²SCAN", "barrier_on_the_curves_eV": {"HSE06": 0.14, "DD-r²SCAN": 0.24, "HISS": 0.19, "r²SCAN": 0.24}, "Marcus's_barrier_eV": {"HSE06": 0.07, "DD-r²SCAN": 0.1, "HISS": 0.09, "r²SCAN": 0.17}, "emitted_light_eV": {"HISS": 0.28, "r²SCAN": 0.16}, "its_width_at_0_K_eV": {"HISS": 0.12, "r²SCAN": 0.06}, "absorbed_light_that_frees_the_carrier_eV": {"HSE06": 0.45, "DD-r²SCAN": 0.41, "HISS": 0.63, "r²SCAN": 0.24}, "no_cross_section": "No usable electron–phonon coupling was obtained."}, "agreement_between_methods": {"the_level_lies": {"in the gap's lower half": "HSE06, DD-r²SCAN, HISS and r²SCAN"}, "the_lower_barrier_on_the_curves_is": {"the hole's": "HSE06, DD-r²SCAN, HISS and r²SCAN"}, "the_electron's_capture_is": {"inverted": "HSE06, DD-r²SCAN, HISS and r²SCAN"}, "the_hole's_capture_is": {"inverted": "HSE06, DD-r²SCAN, HISS and r²SCAN"}, "range_of_λ_among_the_hybrids_as_percent_of_its_mean": 59}, "atoms_in_HSE06": {"orbital_that_takes_the_carrier": "By Löwdin's projections at x = 0.5 and one k-point, which can make like atoms differ, it has 22% on Si4 (mostly p) and 21% on Si2 (mostly p), and 14% on the half of the atoms that is furthest from the defect.", "bonds_and_near_distances_that_change_most_Å_from_0_to_-1": ["Si4–Zn1 2.462 → 2.353", "Si2–Zn1 2.453 → 2.354", "Si3–Zn1 2.460 → 2.513", "Si8–Si6 2.369 → 2.342", "Si5–Si7 2.368 → 2.342", "Si5–Si2 2.354 → 2.331"], "columns": "atom | place at x = 0, in Å from the defect's middle | move to x = 1, in Å | moments at x = 0 and 1, in μB", "nearest_atoms": ["Zn1 | 0.00 0.00 0.00 | 0.11 -0.01 0.00 | 0.28 0.14", "Si1 | -1.35 -1.35 1.34 | -0.02 0.05 -0.04 | 0.02 0.03", "Si2 | 1.47 1.47 1.30 | -0.07 0.00 0.00 | 0.22 0.03", "Si3 | -1.31 1.47 -1.48 | -0.04 -0.03 0.03 | 0.23 0.28", "Si4 | 1.47 -1.31 -1.48 | -0.07 0.01 0.00 | 0.23 0.03", "Si5 | 0.04 2.76 2.66 | 0.03 0.03 0.03 | 0.04 0.00", "Si6 | 0.04 -2.66 -2.77 | 0.03 -0.03 -0.03 | 0.04 0.00", "Si7 | 1.41 4.13 4.03 | 0.00 0.02 0.02 | 0.03 0.00", "Si8 | 1.41 -4.03 -4.13 | 0.00 -0.02 -0.02 | 0.03 0.00"]}, "curves_in_HSE06": {"columns": "x | Q in u½Å | the cell's energy in eV above its own minimum, of Zn_Si(0) | of Zn_Si(-1). Brackets mark a point that the curve leaves out, as one charge's electrons are changing their state there or before it, and a dash one that wasn't obtained.", "points": ["-4.71 | -7.29 | 2.582 | –", "-3.44 | -5.34 | 1.392 | –", "-2.30 | -3.56 | 0.612 | –", "-1.16 | -1.80 | 0.150 | (0.380)", "0.00 | 0.00 | 0.000 | (0.142)", "0.25 | 0.39 | 0.007 | 0.085", "0.50 | 0.77 | 0.026 | 0.039", "0.75 | 1.16 | 0.057 | 0.010", "1.00 | 1.55 | (0.095) | 0.000", "1.94 | 3.01 | (0.301) | 0.154", "2.85 | 4.41 | – | 0.610", "3.78 | 5.85 | – | 1.397", "4.78 | 7.40 | – | 2.582"]}, "host_crystal": {"primitive_cell_Å": ["0.0000 2.7221 -2.7221", "-2.7221 -2.7221 0.0000", "0.0000 2.7221 2.7221"], "supercell_matrix": [[-3, -6, -3], [-3, 0, 3], [-3, 0, -3]], "nearest_image_Å": 16.3, "means_over_directions_in_HSE06": {"optical_permittivity": 11.22, "static_permittivity": 11.2}, "masses_of_one_band_and_valley_in_HSE06": {"electron": {"density_of_states": 0.32, "harmonic_mean": 0.26}, "hole": {"density_of_states": 0.57, "harmonic_mean": 0.22}}}, "notes_on_the_results": {"notes_with_values_in_HSE06_unless_they_name_another_method": ["Zn_Si(0) has parallel spins that are shared among several atoms, which a hybrid's single determinant may favour too much.", "In HSE06, DD-r²SCAN and r²SCAN the carrier changes its orbital on the defect between the minima. The curves keep to one orbital, so barriers beyond that change are less sure."]}, "run_times": ["HSE06 relaxation and search for lower electronic states in our DFT code, 3 runs (216 atoms): 36 to 72 s each on one H200.", "HSE06 in our DFT code: both charges' relaxations, the points of both curves, and the searches for lower electronic states (216 atoms): 347 s on one H200.", "HSE06 relaxation of the perfect supercell, and band edges in the primitive cell, in our DFT code (216 atoms): 23 s on one H200.", "HSE06 electron–phonon couplings with the band edges in our DFT code (216 atoms): 153 s on one H200.", "DD-r²SCAN in our DFT code: both charges' relaxations, the points of both curves, and the searches for lower electronic states (216 atoms): 623 s on one H100.", "DD-r²SCAN relaxation of the perfect supercell, and band edges in the primitive cell, in our DFT code (216 atoms): 19 s on one H200.", "HISS in our DFT code: both charges' relaxations, the points of both curves, and the searches for lower electronic states (216 atoms): 339 s on one H200.", "HISS relaxation of the perfect supercell, and band edges in the primitive cell, in our DFT code (216 atoms): 29 s on one H100.", "r²SCAN in our DFT code: both charges' relaxations, the points of both curves, and the searches for lower electronic states (216 atoms): 1,819 s on 32 vCPUs (AMD EPYC).", "r²SCAN relaxation of the perfect supercell, and band edges in the primitive cell, in our DFT code (216 atoms): 34 s on 32 vCPUs (AMD EPYC)."]}